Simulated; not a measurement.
{"formula": "Ti2Ta2Zn", "space_group": "Fmmm", "property": "orbital make-up of the electronic states", "method": {"name": "r²SCAN, with Löwdin's projections of the states", "program": "our DFT code", "known_error": "In our tests on 61 crystals, our DFT code and VASP agreed within 0.05 eV on a centre and 1 point on a share nine times in ten, but another choice of orbitals often changes a share by 10 to 60% of itself, and typically moves a centre by 0.1 eV, or by 0.3 for an early metal's d and 0.7 for a metal's p."}, "notes": ["Our DFT code projects the states on free atoms' orbitals, made orthogonal by Löwdin's method, and our own script averages over energy, so counts and shares are approximate.", "A shell's centre is the mean energy of the middle 80% of its filled states, over all its element's atoms, and its marks are the means around their 10% and 90% points. Its count includes its share of the bonds, so a formally empty shell has one too.", "In our tests against measurement (in arXiv:1505.05245 and arXiv:2007.11150), r²SCAN put the d states of Zn and Cd 1.6 to 3.2 eV too high.", "Energies are from the Fermi level, and states are counted down to −17 eV. A shell may have gaps between its marks, so its centre is a mean and needn't be a level. Weight in a distant band can pull a mark far out, and the centre too.", "Densities of states are of both spins, and are converged to about 5%, except beside narrow peaks and in dips. Those at the Fermi level are averaged over about 0.1 eV, so beside a steep edge they take in its tail.", "The rest of the states lies in shells that aren't named, such as most elements' outer s, or in no orbital, as between the atoms. Most metals' empty p shells aren't projected on, so their neighbours' counts and shares take in part of that weight.", "These states are calculated without spin–orbit coupling, which would split Ta 5d.", "The remaining notes are on the crystal's structure and ground state.", "r²SCAN can give a metal moments that are too large, or that the real one lacks, and can choose the wrong order."], "structure": {"cell": {"a": 3.508, "b": 4.305, "c": 22.461}, "sites": [["Ti", "8i", 0, 0, 0.4051], ["Ta", "8i", 0, 0, 0.1961], ["Zn", "4a", 0, 0, 0]], "relaxed_in": "r²SCAN", "starting_structure": "a calculated one from the Alexandria database"}, "values": {"filled_shells": {"Ti 3d": {"electrons_per_atom": 3.0, "centre_eV": -1.27, "lower_mark_eV": -3.2, "upper_mark_eV": -0.2}, "Ta 5d": {"electrons_per_atom": 4.1, "centre_eV": -1.73, "lower_mark_eV": -3.6, "upper_mark_eV": -0.4}, "Zn 3d": {"electrons_per_atom": 9.9, "centre_eV": -7.22, "lower_mark_eV": -7.5, "upper_mark_eV": -6.9}}, "states_at_the_fermi_level_per_eV_per_atom": 0.92, "mean_states_per_eV_per_atom_in_ranges_from_the_fermi_level": {"−1.5 to 0 eV": 1.21, "−0.3 to 0 eV": 1.13, "0 to 0.3 eV": 0.9, "0 to 1.5 eV": 0.76}, "shares_at_the_fermi_level_percent": {"Ti 3d": 43, "Ta 5d": 36, "the rest": 21}, "states_at_the_fermi_level_per_eV_per_atom_of_its_element": {"Ti 3d": 0.98, "Ta 5d": 0.83, "Zn 3d": 0.013}}, "ground_state": {"method": "r²SCAN", "program": "our DFT code", "energy_above_hull_meV_per_atom": 64, "magnetic_order": "antiferromagnetic"}, "notes_on_the_results": {"notes": ["Within 1.5 eV of the Fermi level the density of states, per eV and atom and averaged over about 0.1 eV, is highest (1.40) at −0.35 eV. It stays above half of that from −1.58 to +0.93 eV, which reaches beyond those 1.5 eV. Within 1.5 eV of the Fermi level it is lowest (0.52) at +1.40 eV."]}, "run_times": {"this_property": ["Our DFT code, r²SCAN single point with density of states (5 atoms, 13×13×13 k-mesh, 24×24×24 k-mesh for the density of states, spin-polarised): 2.2 min on 16 vCPUs (AMD EPYC)."]}}